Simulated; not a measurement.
{"formula": "Zr2Ni", "space_group": "I4/mcm", "property": "the elastic constants, and the bulk, shear and Young's moduli, in a hybrid", "method": {"name": "small strains in a hybrid, starting from the crystal as relaxed in B3LYP", "program": "dft", "run_in": "B3LYP", "as_run": ["The DFT code strained the relaxed crystal in B3LYP. Its stresses are corrected for a coarse k-mesh by runs of r²SCAN. r²SCAN has next to no gap there, so that correction is rough. With unscreened exchange a metal's shear constants may be further off."], "by_quantity": ["elastic constant C₁₁, elastic constant C₁₂, elastic constant C₁₃, elastic constant C₃₃, elastic constant C₄₄, elastic constant C₆₆: B3LYP; from a calculation that gave no moduli"], "in_general": "The crystal is strained slightly along each independent direction, in the hybrid that relaxed it and its own magnetic order. Each cell's atoms are relaxed on a coarse k-mesh, and r²SCAN's change of stress on a fine one corrects for that, except in a magnetic or correlated insulator, or where a strain nearly closes r²SCAN's gap. The moduli are Hill's means at 0 K. The DFT code relaxes the crystal and each strained cell's atoms, and gives the stresses. Our own scripts combine them and fit the constants."}, "caution": "Some of these results are doubtful; see the notes after them.", "values": {"bulk_modulus_in_GPa": null, "shear_modulus_in_GPa": null, "Young's_modulus_in_GPa": null}, "structure": {"cell": {"a": 6.493, "c": 5.349}, "sites": [["Zr", "8h", 0.1643, 0.6643, 0], ["Ni", "4a", 0, 0, 0.25]], "relaxed_in": "B3LYP", "starting_structure": "a measured one from the Crystallography Open Database"}, "notes_on_the_results": {"notes": ["The DFT code strained the relaxed crystal in B3LYP. Its stresses are corrected for a coarse k-mesh by runs of r²SCAN. r²SCAN has next to no gap there, so that correction is rough. With unscreened exchange a metal's shear constants may be further off.", "Elastic constants in GPa (atoms relaxed under strains of about 2%, x along a and y in the plane of a and b): C₁₁ = 148, C₁₂ = 147, C₁₃ = 80.7, C₃₃ = 156, C₄₄ = 14.2, C₆₆ = −0.2.", "No moduli are given, since the strain ε₆ costs too little to tell whether the crystal is mechanically stable.", "With 216 k-points on the coarse mesh in place of 125, it isn't clearly stable either."], "on_the_method": {"caveats": ["With 216 k-points on the coarse mesh in place of 125, it isn't clearly stable either."]}}, "run_times": {"this_calculation": ["r²SCAN relaxation in a fixed cell for the elastic constants, 5 runs (6 atoms, 13×13×13 k-mesh): from 21 s (4 steps) to 2.5 min (6 steps) on 16 vCPUs, summing to 6.8 min.", "B3LYP relaxation in a fixed cell for the elastic constants, 4 runs (6 atoms, 5×5×5 k-mesh): from 62 s (3 steps) to 4.4 min (5 steps) on 16 vCPUs, summing to 11 min.", "r²SCAN single point for the elastic constants, 8 runs (6 atoms): from 3 s (5×5×5 k-mesh) to 13 s (6×6×6 k-mesh) on 4 vCPUs, summing to 59 s.", "r²SCAN single point for the elastic constants, 4 runs (6 atoms, 13×13×13 k-mesh): 9 to 27 s each on 16 vCPUs, summing to 67 s.", "B3LYP single point for the elastic constants, 4 runs (6 atoms, 6×6×6 k-mesh): 66 s to 1.9 min each on 16 vCPUs, summing to 5.9 min.", "Together these used 6.6 vCPU-hours."]}}